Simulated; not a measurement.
{"formula": "GaCr3TiSe8", "space_group": "R3m", "property": "band gap and magnetic moments under pressure", "method": {"name": "r²SCAN, from cells of slightly less and more volume with the shape and atoms relaxed, at 0 K", "program": "dft", "known_error": "In our tests of r²SCAN on nine mostly stiff crystals without moments, the gap's dE/d ln V was on average 1.0 eV from the measured one and its dE/dP 7 meV per GPa, though a soft crystal's error per GPa can be many times that, and those tests say nothing of a magnet's slopes."}, "notes": ["The remaining notes are on the crystal's structure and ground state.", "r²SCAN can choose the wrong magnetic order, or give one to a crystal that really has none."], "caution": "Some of these results are doubtful; see the notes after them.", "structure": {"cell": {"a": 7.411, "c": 17.917}, "sites": [["Ga", "3a", 0, 0, 0], ["Cr", "9b", 0.1587, 0.8413, 0.4576], ["Ti", "3a", 0, 0, 0.6002], ["Se", "3a", 0, 0, 0.3786], ["Se", "3a", 0, 0, 0.8647], ["Se", "9b", 0.153, 0.847, 0.7085], ["Se", "9b", 0.1675, 0.8325, 0.2026]], "relaxed_in": "r²SCAN", "starting_structure": "a guess, made by putting other elements into another crystal's structure, and relaxing or resizing it with learned potentials"}, "values": {"gap_slope_with_pressure_meV_per_GPa": -9.4, "gap_slope_with_log_volume_eV": 0.53, "least_direct_gap_slope_with_log_volume_eV": 0.53, "log_moment_slope_with_log_volume": 0.35, "hydrostatic_bulk_modulus_GPa": 57.1}, "ground_state": {"method": "r²SCAN", "program": "dft", "energy_above_hull_meV_per_atom": 0, "band_gap_eV": 0.78, "magnetic_order": "antiferromagnetic", "kind_of_order_is_decided_in_this_method": false}, "notes_on_the_results": {"notes": ["With 2% less and more volume (steps of 0.02 in ln V), and the shape and atoms relaxed, in the same magnetic order, the pressure changes by +1.19 and −1.09 GPa, which is a bulk modulus of 57.1 GPa. Each 1% of volume changes a by 0.32% and c by 0.35%.", "The r²SCAN gap changes by −14 meV when squeezed and by +7 meV when stretched, so dE/d ln V is 0.53 eV and dE/dP is −9.4 meV per GPa. The two sides differ, so that slope is rough.", "The gap stays direct, so the least direct gap has nearly the same slope.", "The integral of the spin density's size, which is 0.84 μB per atom, changes by −0.70% when squeezed and by +0.71% when stretched, so d ln m/d ln V is 0.35.", "A slope of under 1 eV in the volume is within the method's error, so even its sign is unsure.", "The remaining notes are on the crystal's structure and ground state.", "The magnetic order is undecided, since the lowest states are too close to rank with confidence.", "The gap depends on the order: in r²SCAN and on the same k-points, another state, with a net moment of 9.0 μB per formula unit, has a gap that is 0.47 eV narrower.", "Without a U, the gap in r²SCAN of a compound with moments on an open d shell can be several times too narrow."]}, "run_times": {"this_property": ["r²SCAN relaxation in a fixed cell, 5 runs (26 atoms, 108 k-points, spin-polarised): from 90 s (3 steps) to 2.2 min (6 steps) on 16 vCPUs (AMD EPYC), summing to 8.7 min.", "r²SCAN single point with band energies, 3 runs (26 atoms, 108 k-points, bands at 8 k-points, spin-polarised): 34 to 62 s each on 16 vCPUs (AMD EPYC), summing to 2.2 min.", "Together these used 2.9 vCPU-hours."]}}